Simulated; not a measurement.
{"formula": "Tl3HSe2O8", "space_group": "C2/m", "property": "spin–orbit splittings at the band edges", "method": {"name": "r²SCAN with spin–orbit coupling", "program": "dft", "known_error": "In our tests on 11 semiconductors with no atom heavier than tellurium, r²SCAN's split-off energies were typically 5% under the measured ones (in Carrier and Wei, arXiv:cond-mat/0403409), while its gaps are usually too narrow, and its spin splittings have had only one test against measurement (Sakano et al., arXiv:1205.3005)."}, "notes": ["The bands, and so the gap, were made self-consistent with spin–orbit coupling, with no atom moved.", "The crystal has an inversion, which with time reversal keeps every level twofold, so no band's spins are split.", "Coordinates of k are in the reciprocal axes of the conventional cell.", "The remaining notes are on the crystal's structure and ground state.", "The gap in r²SCAN is typically 20 to 30% too narrow, by our tests.", "With spin–orbit coupling a gap in r²SCAN is usually too narrow, so it needn't be nearer the real one than the gap without."], "values": {"r²SCAN_gap_without_the_coupling_eV": 4.13, "r²SCAN_gap_with_the_coupling_eV": 3.97, "valence_top_at": "near k = (0.67, 0.42, −0.58)", "conduction_bottom_at": "near k = (0.79, 0, 0)", "valence_spin_splitting_meV": 0, "valence_spin_splitting_coefficient_α_eV_Å": 0, "conduction_spin_splitting_meV": 0, "conduction_spin_splitting_coefficient_α_eV_Å": 0}, "structure": {"cell": {"a": 10.37, "b": 6.005, "c": 8.202, "beta": 112.78}, "sites": [["Tl", "2a", 0, 0, 0], ["Tl", "4i", 0.1947, 0, 0.6011], ["H", "2b", 0, 0.5, 0], ["Se", "4i", 0.4244, 0, 0.2357], ["O", "4i", 0.2768, 0, 0.2635], ["O", "4i", 0.3877, 0, 0.0144], ["O", "8j", 0.0164, 0.2733, 0.3136]], "relaxed_in": "r²SCAN", "starting_structure": "a calculated one, made by putting other elements into a structure from the Materials Project or the Crystallography Open Database and relaxing it with the learned potential PET-OMat"}, "ground_state": {"method": "r²SCAN", "program": "dft", "energy_above_hull_meV_per_atom": 9, "magnetic_order": "none"}, "notes_on_the_results": {"notes": ["Without the coupling, neither edge is a threefold level that lies clear of the other bands, so no split-off energy is given."]}, "run_times": {"this_property": ["r²SCAN+SOC single point with band energies (14 atoms, 48 k-points, with a search for the band edges over many further k-points): 12 s on 16 vCPUs (Intel Xeon)."]}}